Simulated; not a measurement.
{"formula": "CaCuAu4Al2", "space_group": "R-3m", "property": "relaxed structure and formation energy", "method": {"name": "r²SCAN", "program": "our DFT code", "known_error": "On alloys and other crystals with few anions or none in our tests, it missed measured formation enthalpies by 0.05 eV per atom and volumes by 1.5% on average. Its competing phases and elements may have used any of our builds. Put on one zero, their energies agreed within 0.13 meV per atom in nine of ten, but about one magnetic run in fifty ended in another state."}, "notes": ["A learned potential took the relaxation's first steps, and DFT finished it. No distortion of lower symmetry was looked for, except any that an order of spins or orbitals brings, so the crystal may be unstable against one.", "The values with spin–orbit coupling rest on a further run, with no atom moved. All the others leave it out. In our tests on six compounds, our DFT code and VASP differed by 0.01 eV per atom on average in the coupling's effect on the formation energy.", "The hull is built from a list of measured and predicted phases of these elements, in the same method. Most of those were relaxed by a learned potential and then loosely by DFT, which in a few left the potential's cell as it was.", "In our tests the cohesive energies of 22 transition metals missed by 0.4 eV per atom on average, and a compound carries its elements' errors in proportion.", "The states at the Fermi level are averaged over about 0.1 eV.", "A label such as Au1 counts that element's sites, in the structure's order.", "The formation energy is relative to fcc Ca, fcc Cu, fcc Au and fcc Al.", "Our list of phases has no other structure of this formula, so none was compared."], "structure": {"cell": {"a": 4.361, "c": 26.749}, "sites": [["Ca", "3a", 0, 0, 0], ["Cu", "3b", 0, 0, 0.5], ["Au", "6c", 0, 0, 0.1338], ["Au", "6c", 0, 0, 0.4017], ["Al", "6c", 0, 0, 0.2376]], "relaxed_in": "r²SCAN", "before_relaxation": {"source": "a calculated one from the Alexandria database", "space_group": "R-3m", "cell": {"a": 4.434, "c": 26.541}, "sites": [["Ca", "3a", 0, 0, 0], ["Cu", "3b", 0, 0, 0.5], ["Au", "6c", 0, 0, 0.1323], ["Au", "6c", 0, 0, 0.3996], ["Al", "6c", 0, 0, 0.2385]]}}, "values": {"formation_energy_eV_per_atom": -0.452, "energy_above_hull_meV_per_atom": 99, "cohesive_energy_eV_per_atom": 3.81, "band_gap_eV": 0.0, "states_at_fermi_level_per_eV_per_atom": 0.35, "unenhanced_sommerfeld_coefficient_mJ_per_K2_per_mol_of_atoms": 0.82, "density_g_per_cm3": 10.69, "volume_Å3_per_atom": 18.36, "magnetic_order": "none", "formation_energy_with_spin_orbit_eV_per_atom": -0.467, "band_gap_with_spin_orbit_eV": 0.0, "states_at_fermi_level_with_spin_orbit_per_eV_per_atom": 0.35, "dimensions_of_bonding": 3, "is_polar": false, "nearest_neighbours_Å": {"Au–Al": 2.62, "Cu–Au": 2.63, "Ca–Au": 3.11}, "neighbours": {"Ca": "6 Au at 3.11 Å and 6 Al at 3.59 Å [2 more Au at 3.58 Å]", "Cu": "8 Au (2 at 2.63 and 6 at 2.67 Å) [cube]", "Au1": "3 Cu at 2.67 Å, 4 Al (3 at 2.72 and 1 at 2.78 Å) and 6 Au at 3.07 Å", "Au2": "3 Al at 2.62 Å, 1 Cu at 2.63 Å, 3 Au at 3.07 Å and 3 Ca at 3.11 Å", "Al": "7 Au (3 at 2.62, 3 at 2.72 and 1 at 2.78 Å), 3 Cu at 3.15 Å and 3 Ca at 3.59 Å"}, "lowest_mixture_of_other_formulas": [{"formula": "Ca2Au9Al3", "space_group": "C2/c", "share_of_atoms": 0.567, "formation_energy_eV_per_atom": -0.598, "structure_is_from": "Alexandria"}, {"formula": "Ca2Au6Al3", "space_group": "R-3c", "share_of_atoms": 0.242, "formation_energy_eV_per_atom": -0.683, "structure_is_from": "OQMD"}, {"formula": "Cu9Al4", "space_group": "P-43m", "share_of_atoms": 0.181, "formation_energy_eV_per_atom": -0.23, "structure_is_from": "the Materials Project"}, {"formula": "AuAl2", "space_group": "Fm-3m", "share_of_atoms": 0.01, "formation_energy_eV_per_atom": -0.483, "structure_is_from": "the Materials Project"}], "energy_above_that_mixture_meV_per_atom": 99}, "notes_on_the_results": {"notes": ["No lower state came from starting with parallel spins."]}, "run_times": {"relaxation_and_ground_state": ["The learned potential PET-MAD, first guess at the structure, which DFT may not use (8 atoms): 12 s on 4 vCPUs (AMD EPYC).", "Our DFT code, r²SCAN single point, 5 runs (8 atoms): from 9 s (64 k-points, spin-polarised) to 36 s (722 k-points) on 4 vCPUs (Intel Xeon), summing to 99 s.", "Our DFT code, r²SCAN relaxation (8 atoms, 338 k-points, 6 steps): 11 s on 16 vCPUs (Intel Xeon).", "Our DFT code, r²SCAN single point with band energies (8 atoms, 392 k-points, bands at 156 k-points): 5 s on 16 vCPUs (AMD EPYC).", "Our DFT code, r²SCAN single point with density of states (8 atoms, 196 k-points, 1,568-point k-mesh for the density of states): 23 s on 4 vCPUs (Intel Xeon).", "Our DFT code, r²SCAN+SOC single point with density of states (8 atoms, 196 k-points, 1,568-point k-mesh for the density of states): 12 s on 16 vCPUs (AMD EPYC).", "Together these used 16 vCPU-minutes."]}}